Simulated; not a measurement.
{"formula": "FeCo5Al6", "space_group": "Cmmm", "property": "plasma frequency and Fermi velocity", "method": {"name": "r²SCAN", "program": "The DFT code and BoltzTraP2 26.3.1", "known_error": "In our tests on 28 metals, its plasma frequencies missed the measured ones by 13% in the median and were mostly too high, most of all in the magnets Fe and FeSn, at 1.7 and 2.6 times the measured."}, "notes": ["BoltzTraP2 interpolated the bands from 662 irreducible k-points. The sums over the Fermi surface are at 300 K, without spin–orbit coupling. The plasma frequency is Drude's, unscreened. All electrons are taken to have one mean free path λ, which isn't calculated. Correlations that make electrons heavier are left out.", "These are the figures of the magnetic order that is given, and can change much with that order.", "The remaining notes are on the crystal's structure and ground state.", "r²SCAN puts the magnetic metals Cr, Fe and Co too low in energy beside many of their compounds, so one that has been made can seem unstable, most of all where that element is among its competing phases."], "caution": "The crystal's structure or ground state is in some doubt; see the notes after the results.", "values": {"plasma_frequency_eV": 3.89, "rms_fermi_velocity_1e5_m_per_s": 6.04, "resistivity_times_mean_free_path_1e-16_ohm_m2": 21.2, "lowest_plasma_frequency_eV": 3.85, "highest_plasma_frequency_eV": 3.92, "resistivity_times_mean_free_path_along_best_axis_1e-16_ohm_m2": 20.4, "resistivity_times_mean_free_path_along_worst_axis_1e-16_ohm_m2": 22.0, "spin_polarisation_of_current_percent": -12}, "structure": {"cell": {"a": 3.995, "b": 11.985, "c": 5.653}, "sites": [["Fe", "2a", 0, 0, 0], ["Co", "2d", 0, 0, 0.5], ["Co", "4i", 0, 0.3319, 0], ["Co", "4j", 0, 0.3323, 0.5], ["Al", "4l", 0, 0.5, 0.2474], ["Al", "8n", 0, 0.1656, 0.2482]], "relaxed_in": "r²SCAN", "starting_structure": "a calculated one from the Alexandria database"}, "ground_state": {"method": "r²SCAN", "program": "dft", "energy_above_hull_meV_per_atom": 9, "magnetic_order": "ferrimagnetic", "kind_of_order_is_decided_in_this_method": false}, "notes_on_the_results": {"notes": ["The plasma frequency is 3.92 eV along a, 3.91 along c and 3.85 along b, with a root mean square of 3.89.", "The resistivity times λ is 20.4 × 10⁻¹⁶ Ω m² along c, 21.3 along a and 22.0 along b, with a harmonic mean of 21.2.", "The mean plasma frequency is 2.59 eV for the majority spin and 2.91 eV for the minority spin, which add in squares. In these sums the two spins have 0.09 and 0.09 states per eV and atom, with root-mean-square velocities of 5.75 and 6.30 × 10⁵ m/s. With one relaxation time, the current's spin polarisation is 12%, in favour of the minority spin.", "The remaining notes are on the crystal's structure and ground state.", "The magnetic order is undecided, since the lowest states are too close to rank with confidence. DFT often gives a metal weak moments that the real one lacks, so this one's may not be real."]}, "run_times": {"this_property": ["r²SCAN single point with band energies, 6 runs (12 atoms, 648 k-points, spin-polarised): from 22 s (bands at 102 k-points) to 30 s (bands at 320 k-points) on 16 vCPUs (AMD EPYC), summing to 2.5 min.", "BoltzTraP2, band interpolation and Boltzmann transport, 3 runs (12 atoms, 13 bands): from 7 s (102 irreducible k-points) to 10 s (662 irreducible k-points) on 4 vCPUs (AMD EPYC), summing to 24 s.", "Together these used 41 vCPU-minutes."]}}